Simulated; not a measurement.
{"formula": "Hf3Ge2", "space_group": "P4/mbm", "property": "lattice thermal conductivity", "of": {"temperature_K": 300}, "method": {"name": "the phonons' Boltzmann equation with three-phonon, four-phonon and isotope scattering but none by electrons, and wave-like tunnelling between branches, on forces from r²SCAN", "program": "The DFT code, phono3py 4.13 and FourPhonon 1.3, with our own scripts for the force constants", "known_error": "In our test on six metals, against the lattice's part in published calculations that have the electrons' scattering, three came within 15% and three were about 2 to 4 times too high, and four carbides and nitrides that we checked for their high values were 4 to 9 times too high."}, "notes": ["The conductivity is a mean over directions, for the perfect lattice as it is at 0 K, whether or not that survives to this temperature.", "The force constants were fitted to the forces in 82 randomly displaced supercells, without the long-range forces of Born charges, which need a gap.", "In r²SCAN the crystal has no gap, or one of under 0.1 eV. Heat that electrons carry, which is most of a good metal's, is left out, and so is their scattering of phonons. In our test, InAs, InSb and black phosphorus, whose calculated gaps are under 0.1 eV, came within 13% of their measured conductivities. Cu, TiC and θ-TaN came within 15% of the lattice's part in published calculations that have that scattering, but W was 4 times as high. Al was about 2 to 3.5 times as high as published even without it. TiN, HfN, TaC and NbC, which were checked for their high values, were 4 to 9 times as high as published lattice parts.", "The strongest bonds set the cubic forces' share, which says little of a loosely held atom.", "The carriers' medians are weighted by the heat that each mode carries, and that of the free path needn't be the product of the other two. These medians follow whichever modes still carry the heat, so more scattering can raise them.", "Branches are counted from the lowest at each wavevector.", "The phonons' mesh has 1,215 wavevectors, and a listed mode's share of the heat is that of all its equivalent wavevectors together. The modes nearest Γ also stand for the longer waves that the mesh misses, so their shares, and those of the lowest frequencies, depend on the mesh.", "Tunnelling between branches is in the conductivity, and is left out of the shares of the heat and of the medians. Tunnelling isn't calculated again for any figure in grains, with one isotope or without four-phonon scattering.", "The grains' walls are taken to scatter every phonon.", "The heat capacity and the diffusivity too are the vibrations' alone.", "The supercells' electrons are smeared by 0.2 eV, which weakens any anomaly that comes from the Fermi surface.", "Wavevectors q are in the reciprocal axes of the conventional cell.", "The values leave out spin–orbit coupling."], "caution": "Some of these results are doubtful; see the notes after them.", "structure": {"cell": {"a": 7.115, "c": 3.703}, "sites": [["Hf", "2a", 0, 0, 0], ["Hf", "4h", 0.1698, 0.6698, 0.5], ["Ge", "4g", 0.3692, 0.8692, 0]], "relaxed_in": "r²SCAN", "starting_structure": "a calculated one from the Materials Project"}, "values": {"conductivity_W_per_m_K": 12, "conductivity_by_axis_W_per_m_K": {"a": 12, "b": 12, "c": 12}, "isotopically_pure_conductivity_W_per_m_K": 12, "conductivity_in_100_nm_grains_W_per_m_K": 6.5, "lattice_thermal_diffusivity_mm2_per_s": 5.6, "isochoric_heat_capacity_MJ_per_m3_K": 2.11, "heat_carriers": {"median_free_path_nm": 78, "median_speed_km_per_s": 2.5, "median_lifetime_ps": 32, "percent_of_heat_capacity_that_carries_half_the_heat": 1.8}, "frequency_below_which_heat_is_carried_cm-1": {"50%": 60, "90%": 108}, "percent_of_heat_by_frequency_cm-1": {"0 to 40": 26, "40 to 60": 23, "60 to 80": 24, "80 to 100": 13, "100 to 120": 7, "120 to 140": 4, "over 140": 2}, "percent_of_heat_by_branch": {"1": 27, "2": 18, "3": 29, "4": 5, "5": 5, "6": 2, "7 to 30": 14}, "modes_that_carry_the_most_heat": [{"branch": 3, "at": "q = (1/9, 0, 0)", "equivalent_wavevectors": 4, "frequency_cm-1": 25, "speed_km_per_s": 4.7, "lifetime_ps": 130, "percent_of_heat": 3.1}, {"branch": 3, "at": "q = (0, 0, 1/15)", "equivalent_wavevectors": 2, "frequency_cm-1": 26, "speed_km_per_s": 4.2, "lifetime_ps": 270, "percent_of_heat": 3.1}, {"branch": 1, "at": "q = (1/9, 0, 1/15)", "equivalent_wavevectors": 8, "frequency_cm-1": 20, "speed_km_per_s": 2.5, "lifetime_ps": 180, "percent_of_heat": 2.3}, {"branch": 3, "at": "q = (2/9, 1/9, 1/15)", "equivalent_wavevectors": 16, "frequency_cm-1": 61, "speed_km_per_s": 4.3, "lifetime_ps": 38, "percent_of_heat": 2.1}, {"branch": 3, "at": "q = (1/9, 1/9, 0)", "equivalent_wavevectors": 4, "frequency_cm-1": 33, "speed_km_per_s": 4.4, "lifetime_ps": 110, "percent_of_heat": 2.0}, {"branch": 3, "at": "q = (1/9, 0, 1/15)", "equivalent_wavevectors": 8, "frequency_cm-1": 38, "speed_km_per_s": 4.6, "lifetime_ps": 47, "percent_of_heat": 2.0}, {"branch": 3, "at": "q = (1/9, 1/9, 1/15)", "equivalent_wavevectors": 8, "frequency_cm-1": 45, "speed_km_per_s": 4.5, "lifetime_ps": 40, "percent_of_heat": 1.4}, {"branch": 3, "at": "q = (2/9, 1/9, 0)", "equivalent_wavevectors": 8, "frequency_cm-1": 53, "speed_km_per_s": 4.3, "lifetime_ps": 49, "percent_of_heat": 1.4}], "heat_capacity_weighted_anharmonic_linewidth_percent_of_frequency": 0.43, "cubic_forces_at_classical_thermal_displacements_percent_of_harmonic": 12, "four_phonon_percent_of_heat_carrying_phonons_scattering": 3, "tunnelling_percent_of_conductivity": 1}, "ground_state": {"method": "r²SCAN", "program": "dft", "energy_above_hull_meV_per_atom": 0, "magnetic_order": "none"}, "notes_on_the_results": {"notes": ["Its phonons live so long that scattering by electrons, which is left out, may well dominate. So the conductivity may be several times too high, and fall too fast with temperature.", "The conductivity would be 4% higher without four-phonon scattering, and 1% higher in the relaxation-time approximation.", "Our own correction for the longest sound waves, which phono3py's mesh samples poorly, gives 8% of the conductivity.", "A separate calculation of its harmonic spectrum, by frozen waves, found no imaginary mode at its own wavevectors."]}, "run_times": {"this_property": ["Drawing of randomly displaced supercells: 1 s on 4 vCPUs (AMD EPYC).", "r²SCAN single point, 86 runs: from 23 s (30 atoms, 3×3×3 k-mesh) to 2.7 min (50 atoms, 4×4×4 k-mesh) on 16 vCPUs, summing to 81 min.", "phono3py and FourPhonon, phonon Boltzmann transport with three-phonon scattering and randomly sampled four-phonon processes, after a fit of force constants to given forces (10 atoms, 1,215 three-phonon q-points): 4.3 min on 16 vCPUs (AMD EPYC).", "Together these used 23 vCPU-hours."]}}